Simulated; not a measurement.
{"material": "amorphous Zr₀.₈Ta₀.₂O₂.₁ on GaN", "family": "amorphous insulators on GaN and silicon carbide", "design": {"channel": "GaN", "host": "Zr", "guest": "Ta", "share": 0.2, "nitrogen": 0}, "what": "one periodic stack of amorphous Zr₀.₈Ta₀.₂O₂.₁ and GaN(0001), with two interfaces", "formula": "Ga120Ta6Zr24H18N120O72", "method": "Quenched from the melt with the learned potential PET-MAD, and partly relaxed in r²SCAN with the channel's inner planes held. The barriers use this stack's line-up, HSE06 edges for the channel, and dielectric-dependent PBE0 edges for the vibrating glass. The channel is two mirrored halves, whose backs are capped with hydrogen and face each other across a gap.", "check_against_measurements": {"summary": "Barriers for holes were compared with 18 photoemission values from three groups, mostly of simple oxides on GaN. A change of insulator within one group's values was 0.63 eV off, against 1.03 eV for predicting no change, but among the metal oxides alone it was hardly better than predicting no change. Barriers for electrons failed the same check (1.6 eV off, no better than no change), and oxynitrides, the interface's own dipole and the other properties are unchecked.", "properties": {"barrier for holes": {"bar": "missed, with an error in a change of 0.63 eV, where 0.5 was allowed and predicting no change gives 1.03", "least_change_taken_as_resolved": "0.65 eV"}}, "failed": {"barrier for electrons": "an error in a change of 1.63 eV, against a bar of 0.50 and 1.60 for predicting no change"}}, "known_limit": "Against 12 measured cases on GaN and SiC, ten of this method's conduction edges were within about 0.8 eV, as often high as low. MgO's was about 3 eV too low, and that of an oxide of Al and Ti 1.5 eV too high. So a change in the barrier for electrons between insulators was no better than predicting none.", "caveats": ["By our own rule, a cell is partly crystallised if its cations' strongest Bragg peak is over half a perfect crystal's. Glassy ones have 0.15 to 0.4 of it, and some lie between.", "The hybrid's gaps of these glasses can miss those of real films by about 2 eV either way. Silica's is 9.9 eV against a measured 8.9 (Afanas'ev and Stesmans, 2000), and MgO's barriers on GaN are 2.3 eV for holes and 0.1 for electrons, against a measured 1.2 and 2.8 (Supardan and colleagues, 2019)."], "against_photoemission": "This very pair wasn't compared. In the check's ZrO₂ on GaN, the insulator's conduction edge over the channel's valence edge is 0.32 eV below one group's measured value, and the barrier for holes is 0.75 eV above one group's measured value. This design may miss by another amount.", "quench_ps": 14.1, "partly_crystallised": false, "strongest_bragg_peak_of_the_cations": 0.4, "barriers_ev": {"electrons": 1.582, "holes": 0.812}, "r2scan_gap_at_one_k_point_ev": 2.359, "largest_force_left_ev_angstrom": 0.032, "structure_from_learned_potential": {"lattice_angstrom": [[9.567, 5.524, 0.0], [-9.567, 5.524, 0.0], [0.0, 0.0, 44.148]], "sites_fractional": [["Ga", 0.0, 0.5033, 0.6355], ["Ga", 0.1662, 0.8367, 0.6355], ["Ga", 0.997, 0.0022, 0.6354], ["Ga", 0.1627, 0.3336, 0.6357], ["Ga", 0.3336, 0.6699, 0.6359], ["Ga", 0.3311, 0.167, 0.6353], ["Ga", 0.4984, 0.503, 0.6352], ["Ga", 0.6638, 0.835, 0.6348], ["Ga", 0.4986, 0.0009, 0.6337], ["Ga", 0.6661, 0.3351, 0.6341], ["Ga", 0.8331, 0.6712, 0.6345], ["Ga", 0.8314, 0.1682, 0.6359], ["N", 0.1677, 0.6696, 0.621], ["N", 0.331, 0.0027, 0.6203], ["N", 0.1645, 0.1681, 0.6215], ["N", 0.3307, 0.5005, 0.6218], ["N", 0.4985, 0.832, 0.6201], ["N", 0.498, 0.336, 0.6207], ["N", 0.6647, 0.6672, 0.6209], ["N", 0.8298, 0.0009, 0.6207], ["N", 0.6667, 0.169, 0.6209], ["N", 0.8333, 0.5035, 0.6212], ["N", 0.9999, 0.8373, 0.6207], ["N", 0.9977, 0.3358, 0.6209], ["Ga", 0.1671, 0.6672, 0.5769], ["Ga", 0.3327, 0.0002, 0.5765], ["Ga", 0.1665, 0.1667, 0.577], ["Ga", 0.3329, 0.5001, 0.5771], ["Ga", 0.4997, 0.8326, 0.5764], ["Ga", 0.4995, 0.3335, 0.5767], ["Ga", 0.6663, 0.6666, 0.5766], ["Ga", 0.8329, 0.0002, 0.5767], ["Ga", 0.6673, 0.167, 0.5766], ["Ga", 0.8338, 0.5007, 0.5767], ["Ga", 0.0004, 0.8342, 0.5767], ["Ga", 0.9998, 0.3337, 0.5769], ["N", 0.0, 0.5, 0.5622], ["N", 0.1667, 0.8333, 0.5622], ["N", 0.0, 0.0, 0.5622], ["N", 0.1667, 0.3333, 0.5622], ["N", 0.3333, 0.6667, 0.5622], ["N", 0.3333, 0.1667, 0.5622], ["N", 0.5, 0.5, 0.5622], ["N", 0.6667, 0.8333, 0.5622], ["N", 0.5, 0.0, 0.5622], ["N", 0.6667, 0.3333, 0.5622], ["N", 0.8333, 0.6667, 0.5622], ["N", 0.8333, 0.1667, 0.5622], ["Ga", 0.0, 0.5, 0.5179], ["Ga", 0.1667, 0.8333, 0.5179], ["Ga", 0.0, 0.0, 0.5179], ["Ga", 0.1667, 0.3333, 0.5179], ["Ga", 0.3333, 0.6667, 0.5179], ["Ga", 0.3333, 0.1667, 0.5179], ["Ga", 0.5, 0.5, 0.5179], ["Ga", 0.6667, 0.8333, 0.5179], ["Ga", 0.5, 0.0, 0.5179], ["Ga", 0.6667, 0.3333, 0.5179], ["Ga", 0.8333, 0.6667, 0.5179], ["Ga", 0.8333, 0.1667, 0.5179], ["N", 0.1667, 0.6667, 0.5034], ["N", 0.3333, 1.0, 0.5034], ["N", 0.1667, 0.1667, 0.5034], ["N", 0.3333, 0.5, 0.5034], ["N", 0.5, 0.8333, 0.5034], ["N", 0.5, 0.3333, 0.5034], ["N", 0.6667, 0.6667, 0.5034], ["N", 0.8333, 1.0, 0.5034], ["N", 0.6667, 0.1667, 0.5034], ["N", 0.8333, 0.5, 0.5034], ["N", 0.0, 0.8333, 0.5034], ["N", 1.0, 0.3333, 0.5034], ["Ga", 0.1667, 0.6667, 0.459], ["Ga", 0.3333, 1.0, 0.459], ["Ga", 0.1667, 0.1667, 0.459], ["Ga", 0.3333, 0.5, 0.459], ["Ga", 0.5, 0.8333, 0.459], ["Ga", 0.5, 0.3333, 0.459], ["Ga", 0.6667, 0.6667, 0.459], ["Ga", 0.8333, 1.0, 0.459], ["Ga", 0.6667, 0.1667, 0.459], ["Ga", 0.8333, 0.5, 0.459], ["Ga", 0.0, 0.8333, 0.459], ["Ga", 1.0, 0.3333, 0.459], ["N", 0.0, 0.5, 0.4445], ["N", 0.1667, 0.8333, 0.4445], ["N", 0.0, 0.0, 0.4445], ["N", 0.1667, 0.3333, 0.4445], ["N", 0.3333, 0.6667, 0.4445], ["N", 0.3333, 0.1667, 0.4445], ["N", 0.5, 0.5, 0.4445], ["N", 0.6667, 0.8333, 0.4445], ["N", 0.5, 0.0, 0.4445], ["N", 0.6667, 0.3333, 0.4445], ["N", 0.8333, 0.6667, 0.4445], ["N", 0.8333, 0.1667, 0.4445], ["Ga", 0.0, 0.5, 0.4002], ["Ga", 0.1667, 0.8333, 0.4002], ["Ga", 0.0, 0.0, 0.4002], ["Ga", 0.1667, 0.3333, 0.4002], ["Ga", 0.3333, 0.6667, 0.4002], ["Ga", 0.3333, 0.1667, 0.4002], ["Ga", 0.5, 0.5, 0.4002], ["Ga", 0.6667, 0.8333, 0.4002], ["Ga", 0.5, 0.0, 0.4002], ["Ga", 0.6667, 0.3333, 0.4002], ["Ga", 0.8333, 0.6667, 0.4002], ["Ga", 0.8333, 0.1667, 0.4002], ["N", 0.1667, 0.6667, 0.3857], ["N", 0.3333, 1.0, 0.3857], ["N", 0.1667, 0.1667, 0.3857], ["N", 0.3333, 0.5, 0.3857], ["N", 0.5, 0.8333, 0.3857], ["N", 0.5, 0.3333, 0.3857], ["N", 0.6667, 0.6667, 0.3857], ["N", 0.8333, 1.0, 0.3857], ["N", 0.6667, 0.1667, 0.3857], ["N", 0.8333, 0.5, 0.3857], ["N", 0.0, 0.8333, 0.3857], ["N", 1.0, 0.3333, 0.3857], ["H", 0.3333, 1.0, 0.3626], ["H", 0.1667, 0.1667, 0.3626], ["H", 0.3333, 0.5, 0.3626], ["H", 0.5, 0.8333, 0.3626], ["H", 0.6667, 0.6667, 0.3626], ["H", 0.6667, 0.1667, 0.3626], ["H", 0.8333, 0.5, 0.3626], ["H", 0.0, 0.8333, 0.3626], ["H", 1.0, 0.3333, 0.3626], ["Ga", 0.9985, 0.4954, 0.0009], ["Ga", 0.1665, 0.831, 0.9995], ["Ga", 0.0048, 0.0001, 1.0], ["Ga", 0.1642, 0.328, 0.9969], ["Ga", 0.3309, 0.6639, 0.0011], ["Ga", 0.3327, 0.1628, 0.9991], ["Ga", 0.4981, 0.4928, 0.0011], ["Ga", 0.6678, 0.8289, 0.0025], ["Ga", 0.5013, 0.0002, 0.001], ["Ga", 0.6669, 0.3286, 0.9987], ["Ga", 0.8346, 0.667, 0.0002], ["Ga", 0.834, 0.1631, 0.0009], ["N", 0.1654, 0.6653, 0.0151], ["N", 0.3325, 0.9969, 0.0141], ["N", 0.1699, 0.1671, 0.0144], ["N", 0.3312, 0.4958, 0.0132], ["N", 0.5003, 0.832, 0.0149], ["N", 0.4998, 0.3274, 0.0144], ["N", 0.665, 0.6604, 0.0153], ["N", 0.8357, 0.996, 0.0145], ["N", 0.6669, 0.1644, 0.0152], ["N", 0.8309, 0.4977, 0.0137], ["N", 0.0015, 0.8313, 0.0146], ["N", 0.0014, 0.33, 0.0144], ["Ga", 0.1664, 0.667, 0.0589], ["Ga", 0.3328, 0.9997, 0.0586], ["Ga", 0.1674, 0.1673, 0.0583], ["Ga", 0.3324, 0.4987, 0.0582], ["Ga", 0.4998, 0.8334, 0.0591], ["Ga", 0.5, 0.3319, 0.0585], ["Ga", 0.6666, 0.6655, 0.0593], ["Ga", 0.8343, 0.0001, 0.0589], ["Ga", 0.6667, 0.1668, 0.0589], ["Ga", 0.8325, 0.4994, 0.0583], ["Ga", 0.0004, 0.8332, 0.0587], ["Ga", 0.001, 0.3331, 0.0585], ["N", 0.0, 0.5, 0.0733], ["N", 0.1667, 0.8333, 0.0733], ["N", 0.0, 0.0, 0.0733], ["N", 0.1667, 0.3333, 0.0733], ["N", 0.3333, 0.6667, 0.0733], ["N", 0.3333, 0.1667, 0.0733], ["N", 0.5, 0.5, 0.0733], ["N", 0.6667, 0.8333, 0.0733], ["N", 0.5, 0.0, 0.0733], ["N", 0.6667, 0.3333, 0.0733], ["N", 0.8333, 0.6667, 0.0733], ["N", 0.8333, 0.1667, 0.0733], ["Ga", 0.0, 0.5, 0.1177], ["Ga", 0.1667, 0.8333, 0.1177], ["Ga", 0.0, 0.0, 0.1177], ["Ga", 0.1667, 0.3333, 0.1177], ["Ga", 0.3333, 0.6667, 0.1177], ["Ga", 0.3333, 0.1667, 0.1177], ["Ga", 0.5, 0.5, 0.1177], ["Ga", 0.6667, 0.8333, 0.1177], ["Ga", 0.5, 0.0, 0.1177], ["Ga", 0.6667, 0.3333, 0.1177], ["Ga", 0.8333, 0.6667, 0.1177], ["Ga", 0.8333, 0.1667, 0.1177], ["N", 0.1667, 0.6667, 0.1322], ["N", 0.3333, 1.0, 0.1322], ["N", 0.1667, 0.1667, 0.1322], ["N", 0.3333, 0.5, 0.1322], ["N", 0.5, 0.8333, 0.1322], ["N", 0.5, 0.3333, 0.1322], ["N", 0.6667, 0.6667, 0.1322], ["N", 0.8333, 1.0, 0.1322], ["N", 0.6667, 0.1667, 0.1322], ["N", 0.8333, 0.5, 0.1322], ["N", 0.0, 0.8333, 0.1322], ["N", 1.0, 0.3333, 0.1322], ["Ga", 0.1667, 0.6667, 0.1765], ["Ga", 0.3333, 1.0, 0.1765], ["Ga", 0.1667, 0.1667, 0.1765], ["Ga", 0.3333, 0.5, 0.1765], ["Ga", 0.5, 0.8333, 0.1765], ["Ga", 0.5, 0.3333, 0.1765], ["Ga", 0.6667, 0.6667, 0.1765], ["Ga", 0.8333, 1.0, 0.1765], ["Ga", 0.6667, 0.1667, 0.1765], ["Ga", 0.8333, 0.5, 0.1765], ["Ga", 0.0, 0.8333, 0.1765], ["Ga", 1.0, 0.3333, 0.1765], ["N", 0.0, 0.5, 0.191], ["N", 0.1667, 0.8333, 0.191], ["N", 0.0, 0.0, 0.191], ["N", 0.1667, 0.3333, 0.191], ["N", 0.3333, 0.6667, 0.191], ["N", 0.3333, 0.1667, 0.191], ["N", 0.5, 0.5, 0.191], ["N", 0.6667, 0.8333, 0.191], ["N", 0.5, 0.0, 0.191], ["N", 0.6667, 0.3333, 0.191], ["N", 0.8333, 0.6667, 0.191], ["N", 0.8333, 0.1667, 0.191], ["Ga", 0.0, 0.5, 0.2353], ["Ga", 0.1667, 0.8333, 0.2353], ["Ga", 0.0, 0.0, 0.2353], ["Ga", 0.1667, 0.3333, 0.2353], ["Ga", 0.3333, 0.6667, 0.2353], ["Ga", 0.3333, 0.1667, 0.2353], ["Ga", 0.5, 0.5, 0.2353], ["Ga", 0.6667, 0.8333, 0.2353], ["Ga", 0.5, 0.0, 0.2353], ["Ga", 0.6667, 0.3333, 0.2353], ["Ga", 0.8333, 0.6667, 0.2353], ["Ga", 0.8333, 0.1667, 0.2353], ["N", 0.1667, 0.6667, 0.2498], ["N", 0.3333, 1.0, 0.2498], ["N", 0.1667, 0.1667, 0.2498], ["N", 0.3333, 0.5, 0.2498], ["N", 0.5, 0.8333, 0.2498], ["N", 0.5, 0.3333, 0.2498], ["N", 0.6667, 0.6667, 0.2498], ["N", 0.8333, 1.0, 0.2498], ["N", 0.6667, 0.1667, 0.2498], ["N", 0.8333, 0.5, 0.2498], ["N", 0.0, 0.8333, 0.2498], ["N", 1.0, 0.3333, 0.2498], ["H", 0.3333, 1.0, 0.2729], ["H", 0.1667, 0.1667, 0.2729], ["H", 0.3333, 0.5, 0.2729], ["H", 0.5, 0.8333, 0.2729], ["H", 0.6667, 0.6667, 0.2729], ["H", 0.6667, 0.1667, 0.2729], ["H", 0.8333, 0.5, 0.2729], ["H", 0.0, 0.8333, 0.2729], ["H", 1.0, 0.3333, 0.2729], ["O", 0.8542, 0.0038, 0.8443], ["O", 0.5115, 0.4737, 0.9588], ["O", 0.1843, 0.5429, 0.9001], ["O", 0.8622, 0.0053, 0.727], ["Zr", 0.7116, 0.3992, 0.7622], ["O", 0.9745, 0.1523, 0.7845], ["O", 0.5226, 0.6909, 0.9075], ["Zr", 0.4938, 0.6746, 0.7113], ["O", 0.2582, 0.3116, 0.8037], ["O", 0.4908, 0.8407, 0.7292], ["Zr", 0.3336, 0.9921, 0.9268], ["O", 0.479, 0.9745, 0.6734], ["O", 0.3338, 0.2885, 0.9029], ["O", 0.851, 0.7059, 0.6764], ["O", 0.6715, 0.11, 0.8424], ["O", 0.3968, 0.0246, 0.7314], ["O", 0.4099, 0.0352, 0.842], ["Zr", 0.1583, 0.5088, 0.7058], ["O", 0.346, 0.1549, 0.9565], ["O", 0.0033, 0.6849, 0.9089], ["O", 0.6002, 0.2557, 0.7996], ["Zr", 0.8441, 0.6768, 0.8028], ["O", 0.9745, 0.8392, 0.7269], ["O", 0.1315, 0.1869, 0.7345], ["O", 0.8152, 0.1518, 0.9603], ["O", 0.6775, 0.7127, 0.7277], ["O", 0.346, 0.1897, 0.6773], ["O", 0.0939, 0.7823, 0.8116], ["O", 0.3463, 0.824, 0.9081], ["O", 0.1988, 0.0269, 0.7764], ["Zr", 0.7158, 0.1875, 0.9297], ["O", 0.9049, 0.5291, 0.7922], ["O", 0.1632, 0.6802, 0.7244], ["O", 0.461, 0.3092, 0.8487], ["O", 0.1402, 0.3313, 0.6778], ["Ta", 0.9878, 0.1806, 0.7035], ["O", 0.4973, 0.9944, 0.9579], ["O", 0.6576, 0.3055, 0.9569], ["O", 0.4976, 0.5011, 0.6791], ["Zr", 0.986, 0.6689, 0.7058], ["Zr", 0.5035, 0.9203, 0.8271], ["O", 0.0118, 0.5449, 0.8563], ["Zr", 0.0869, 0.5879, 0.814], ["O", 0.5313, 0.3497, 0.7356], ["O", 0.0376, 0.0049, 0.9593], ["O", 0.797, 0.7529, 0.9006], ["O", 0.886, 0.8627, 0.7881], ["O", 0.3925, 0.9385, 0.7901], ["Ta", 0.8382, 0.116, 0.8161], ["O", 0.9486, 0.2973, 0.8317], ["O", 0.6746, 0.5397, 0.784], ["O", 0.1733, 0.9982, 0.9086], ["Zr", 0.1376, 0.1751, 0.9231], ["O", 0.6628, 0.4859, 0.9086], ["O", 0.8333, 0.7026, 0.9585], ["O", 0.19, 0.0697, 0.8371], ["O", 0.9738, 0.0103, 0.677], ["Zr", 0.5472, 0.0249, 0.756], ["O", 0.5637, 0.8102, 0.8548], ["Zr", 0.1741, 0.3435, 0.769], ["O", 0.6638, 0.988, 0.9092], ["O", 0.171, 0.8337, 0.9562], ["Zr", 0.2694, 0.2789, 0.8492], ["O", 0.0144, 0.5273, 0.6771], ["O", 0.0103, 0.5068, 0.96], ["O", 0.3047, 0.7358, 0.8368], ["Zr", 0.0166, 0.9994, 0.7596], ["Ta", 0.2422, 0.9684, 0.8119], ["O", 0.6525, 0.3467, 0.6757], ["Zr", 0.0281, 0.3762, 0.875], ["O", 0.852, 0.1743, 0.6772], ["Ta", 0.5021, 0.3402, 0.6949], ["Zr", 0.1426, 0.6434, 0.9332], ["Zr", 0.3621, 0.6554, 0.8716], ["Zr", 0.7553, 0.9044, 0.8833], ["O", 0.6955, 0.212, 0.7485], ["O", 0.64, 0.7939, 0.961], ["O", 0.3373, 0.6616, 0.6789], ["Zr", 0.9825, 0.8535, 0.9273], ["O", 0.0163, 0.3364, 0.7285], ["O", 0.7344, 0.3775, 0.8588], ["O", 0.5135, 0.1553, 0.9085], ["O", 0.1499, 0.4948, 0.7856], ["O", 0.0997, 0.2418, 0.8809], ["Ta", 0.8225, 0.8394, 0.7022], ["Zr", 0.6515, 0.6409, 0.934], ["O", 0.2813, 0.475, 0.8526], ["O", 0.3197, 0.5135, 0.7317], ["Zr", 0.5035, 0.8298, 0.9367], ["O", 0.8728, 0.3206, 0.9033], ["O", 0.6621, 0.8129, 0.6768], ["Zr", 0.84, 0.5638, 0.8788], ["O", 0.6613, 0.9905, 0.7931], ["O", 0.9361, 0.0059, 0.9078], ["O", 0.8226, 0.6722, 0.8469], ["Ta", 0.578, 0.2343, 0.8403], ["O", 0.3259, 0.6821, 0.9593], ["Zr", 0.3368, 0.873, 0.7031], ["O", 0.8424, 0.5252, 0.73], ["O", 0.1576, 0.3023, 0.9558], ["O", 0.1624, 0.8321, 0.6771], ["Zr", 0.4965, 0.3168, 0.9281]]}, "structure_after_r2scan": {"lattice_angstrom": [[9.567, 5.524, 0.0], [-9.567, 5.524, 0.0], [0.0, 0.0, 44.148]], "sites_fractional": [["Ga", 0.0019, 0.5046, 0.6356], ["Ga", 0.1677, 0.8377, 0.6356], ["Ga", 0.9989, 0.0036, 0.6356], ["Ga", 0.1641, 0.3347, 0.6358], ["Ga", 0.3351, 0.6706, 0.6359], ["Ga", 0.3329, 0.1677, 0.6356], ["Ga", 0.5001, 0.5036, 0.6355], ["Ga", 0.6656, 0.836, 0.6349], ["Ga", 0.5002, 0.0019, 0.6336], ["Ga", 0.6683, 0.3364, 0.6342], ["Ga", 0.8347, 0.6725, 0.6347], ["Ga", 0.8327, 0.1692, 0.6362], ["N", 0.1696, 0.6707, 0.621], ["N", 0.3326, 0.0036, 0.6203], ["N", 0.1666, 0.1695, 0.6216], ["N", 0.3325, 0.5014, 0.6219], ["N", 0.5, 0.8329, 0.6202], ["N", 0.4998, 0.337, 0.6209], ["N", 0.6661, 0.668, 0.621], ["N", 0.8316, 0.0023, 0.6208], ["N", 0.6684, 0.1703, 0.6209], ["N", 0.8353, 0.5053, 0.6213], ["N", 0.0015, 0.8386, 0.6208], ["N", 0.9992, 0.3368, 0.6211], ["Ga", 0.1674, 0.6674, 0.577], ["Ga", 0.3328, 0.0004, 0.5766], ["Ga", 0.1667, 0.167, 0.5771], ["Ga", 0.3331, 0.5002, 0.5772], ["Ga", 0.4999, 0.8327, 0.5765], ["Ga", 0.4996, 0.3337, 0.5768], ["Ga", 0.6666, 0.6667, 0.5767], ["Ga", 0.8331, 0.0004, 0.5768], ["Ga", 0.6674, 0.1671, 0.5767], ["Ga", 0.8341, 0.5009, 0.5768], ["Ga", 0.0007, 0.8345, 0.5768], ["Ga", 0.9997, 0.3337, 0.577], ["N", 0.0, 0.5, 0.5622], ["N", 0.1667, 0.8333, 0.5622], ["N", 0.0, 0.0, 0.5622], ["N", 0.1667, 0.3333, 0.5622], ["N", 0.3333, 0.6667, 0.5622], ["N", 0.3333, 0.1667, 0.5622], ["N", 0.5, 0.5, 0.5622], ["N", 0.6667, 0.8333, 0.5622], ["N", 0.5, 0.0, 0.5622], ["N", 0.6667, 0.3333, 0.5622], ["N", 0.8333, 0.6667, 0.5622], ["N", 0.8333, 0.1667, 0.5622], ["Ga", 0.0, 0.5, 0.5179], ["Ga", 0.1667, 0.8333, 0.5179], ["Ga", 0.0, 0.0, 0.5179], ["Ga", 0.1667, 0.3333, 0.5179], ["Ga", 0.3333, 0.6667, 0.5179], ["Ga", 0.3333, 0.1667, 0.5179], ["Ga", 0.5, 0.5, 0.5179], ["Ga", 0.6667, 0.8333, 0.5179], ["Ga", 0.5, 0.0, 0.5179], ["Ga", 0.6667, 0.3333, 0.5179], ["Ga", 0.8333, 0.6667, 0.5179], ["Ga", 0.8333, 0.1667, 0.5179], ["N", 0.1667, 0.6667, 0.5034], ["N", 0.3333, 1.0, 0.5034], ["N", 0.1667, 0.1667, 0.5034], ["N", 0.3333, 0.5, 0.5034], ["N", 0.5, 0.8333, 0.5034], ["N", 0.5, 0.3333, 0.5034], ["N", 0.6667, 0.6667, 0.5034], ["N", 0.8333, 1.0, 0.5034], ["N", 0.6667, 0.1667, 0.5034], ["N", 0.8333, 0.5, 0.5034], ["N", 0.0, 0.8333, 0.5034], ["N", 1.0, 0.3333, 0.5034], ["Ga", 0.1667, 0.6667, 0.459], ["Ga", 0.3333, 1.0, 0.459], ["Ga", 0.1667, 0.1667, 0.459], ["Ga", 0.3333, 0.5, 0.459], ["Ga", 0.5, 0.8333, 0.459], ["Ga", 0.5, 0.3333, 0.459], ["Ga", 0.6667, 0.6667, 0.459], ["Ga", 0.8333, 1.0, 0.459], ["Ga", 0.6667, 0.1667, 0.459], ["Ga", 0.8333, 0.5, 0.459], ["Ga", 0.0, 0.8333, 0.459], ["Ga", 1.0, 0.3333, 0.459], ["N", 0.0, 0.5, 0.4445], ["N", 0.1667, 0.8333, 0.4445], ["N", 0.0, 0.0, 0.4445], ["N", 0.1667, 0.3333, 0.4445], ["N", 0.3333, 0.6667, 0.4445], ["N", 0.3333, 0.1667, 0.4445], ["N", 0.5, 0.5, 0.4445], ["N", 0.6667, 0.8333, 0.4445], ["N", 0.5, 0.0, 0.4445], ["N", 0.6667, 0.3333, 0.4445], ["N", 0.8333, 0.6667, 0.4445], ["N", 0.8333, 0.1667, 0.4445], ["Ga", 0.0, 0.5, 0.4002], ["Ga", 0.1667, 0.8333, 0.4002], ["Ga", 0.0, 0.0, 0.4002], ["Ga", 0.1667, 0.3333, 0.4002], ["Ga", 0.3333, 0.6667, 0.4002], ["Ga", 0.3333, 0.1667, 0.4002], ["Ga", 0.5, 0.5, 0.4002], ["Ga", 0.6667, 0.8333, 0.4002], ["Ga", 0.5, 0.0, 0.4002], ["Ga", 0.6667, 0.3333, 0.4002], ["Ga", 0.8333, 0.6667, 0.4002], ["Ga", 0.8333, 0.1667, 0.4002], ["N", 0.1667, 0.6667, 0.3857], ["N", 0.3333, 1.0, 0.3857], ["N", 0.1667, 0.1667, 0.3857], ["N", 0.3333, 0.5, 0.3857], ["N", 0.5, 0.8333, 0.3857], ["N", 0.5, 0.3333, 0.3857], ["N", 0.6667, 0.6667, 0.3857], ["N", 0.8333, 1.0, 0.3857], ["N", 0.6667, 0.1667, 0.3857], ["N", 0.8333, 0.5, 0.3857], ["N", 0.0, 0.8333, 0.3857], ["N", 1.0, 0.3333, 0.3857], ["H", 0.3333, 1.0, 0.3626], ["H", 0.1667, 0.1667, 0.3626], ["H", 0.3333, 0.5, 0.3626], ["H", 0.5, 0.8333, 0.3626], ["H", 0.6667, 0.6667, 0.3626], ["H", 0.6667, 0.1667, 0.3626], ["H", 0.8333, 0.5, 0.3626], ["H", 0.0, 0.8333, 0.3626], ["H", 1.0, 0.3333, 0.3626], ["Ga", 0.9983, 0.4956, 0.0009], ["Ga", 0.1663, 0.8309, 0.9994], ["Ga", 0.0051, 0.0004, 0.9999], ["Ga", 0.1641, 0.328, 0.997], ["Ga", 0.3304, 0.6638, 0.0011], ["Ga", 0.3327, 0.1629, 0.9991], ["Ga", 0.4983, 0.493, 0.0011], ["Ga", 0.6674, 0.8292, 0.0026], ["Ga", 0.5011, 0.0004, 0.001], ["Ga", 0.667, 0.3286, 0.9987], ["Ga", 0.8344, 0.6678, 0.0002], ["Ga", 0.8331, 0.1626, 0.0013], ["N", 0.1651, 0.6654, 0.0151], ["N", 0.3323, 0.9969, 0.0141], ["N", 0.1701, 0.1672, 0.0145], ["N", 0.3315, 0.4961, 0.0133], ["N", 0.4998, 0.8321, 0.0149], ["N", 0.5, 0.3275, 0.0143], ["N", 0.665, 0.6607, 0.0153], ["N", 0.8359, 0.9957, 0.0147], ["N", 0.6665, 0.1648, 0.0154], ["N", 0.8308, 0.4983, 0.0136], ["N", 0.0017, 0.8317, 0.0146], ["N", 0.0011, 0.33, 0.0144], ["Ga", 0.1663, 0.667, 0.0589], ["Ga", 0.3328, 0.9997, 0.0585], ["Ga", 0.1676, 0.1674, 0.0583], ["Ga", 0.3324, 0.4987, 0.0582], ["Ga", 0.4997, 0.8335, 0.0591], ["Ga", 0.5001, 0.3319, 0.0585], ["Ga", 0.6666, 0.6655, 0.0592], ["Ga", 0.8344, 0.9998, 0.0589], ["Ga", 0.6666, 0.1669, 0.059], ["Ga", 0.8325, 0.4996, 0.0582], ["Ga", 0.0005, 0.8333, 0.0586], ["Ga", 0.001, 0.333, 0.0585], ["N", 0.0, 0.5, 0.0733], ["N", 0.1667, 0.8333, 0.0733], ["N", 0.0, 0.0, 0.0733], ["N", 0.1667, 0.3333, 0.0733], ["N", 0.3333, 0.6667, 0.0733], ["N", 0.3333, 0.1667, 0.0733], ["N", 0.5, 0.5, 0.0733], ["N", 0.6667, 0.8333, 0.0733], ["N", 0.5, 0.0, 0.0733], ["N", 0.6667, 0.3333, 0.0733], ["N", 0.8333, 0.6667, 0.0733], ["N", 0.8333, 0.1667, 0.0733], ["Ga", 0.0, 0.5, 0.1177], ["Ga", 0.1667, 0.8333, 0.1177], ["Ga", 0.0, 0.0, 0.1177], ["Ga", 0.1667, 0.3333, 0.1177], ["Ga", 0.3333, 0.6667, 0.1177], ["Ga", 0.3333, 0.1667, 0.1177], ["Ga", 0.5, 0.5, 0.1177], ["Ga", 0.6667, 0.8333, 0.1177], ["Ga", 0.5, 0.0, 0.1177], ["Ga", 0.6667, 0.3333, 0.1177], ["Ga", 0.8333, 0.6667, 0.1177], ["Ga", 0.8333, 0.1667, 0.1177], ["N", 0.1667, 0.6667, 0.1322], ["N", 0.3333, 1.0, 0.1322], ["N", 0.1667, 0.1667, 0.1322], ["N", 0.3333, 0.5, 0.1322], ["N", 0.5, 0.8333, 0.1322], ["N", 0.5, 0.3333, 0.1322], ["N", 0.6667, 0.6667, 0.1322], ["N", 0.8333, 1.0, 0.1322], ["N", 0.6667, 0.1667, 0.1322], ["N", 0.8333, 0.5, 0.1322], ["N", 0.0, 0.8333, 0.1322], ["N", 1.0, 0.3333, 0.1322], ["Ga", 0.1667, 0.6667, 0.1765], ["Ga", 0.3333, 1.0, 0.1765], ["Ga", 0.1667, 0.1667, 0.1765], ["Ga", 0.3333, 0.5, 0.1765], ["Ga", 0.5, 0.8333, 0.1765], ["Ga", 0.5, 0.3333, 0.1765], ["Ga", 0.6667, 0.6667, 0.1765], ["Ga", 0.8333, 1.0, 0.1765], ["Ga", 0.6667, 0.1667, 0.1765], ["Ga", 0.8333, 0.5, 0.1765], ["Ga", 0.0, 0.8333, 0.1765], ["Ga", 1.0, 0.3333, 0.1765], ["N", 0.0, 0.5, 0.191], ["N", 0.1667, 0.8333, 0.191], ["N", 0.0, 0.0, 0.191], ["N", 0.1667, 0.3333, 0.191], ["N", 0.3333, 0.6667, 0.191], ["N", 0.3333, 0.1667, 0.191], ["N", 0.5, 0.5, 0.191], ["N", 0.6667, 0.8333, 0.191], ["N", 0.5, 0.0, 0.191], ["N", 0.6667, 0.3333, 0.191], ["N", 0.8333, 0.6667, 0.191], ["N", 0.8333, 0.1667, 0.191], ["Ga", 0.0, 0.5, 0.2353], ["Ga", 0.1667, 0.8333, 0.2353], ["Ga", 0.0, 0.0, 0.2353], ["Ga", 0.1667, 0.3333, 0.2353], ["Ga", 0.3333, 0.6667, 0.2353], ["Ga", 0.3333, 0.1667, 0.2353], ["Ga", 0.5, 0.5, 0.2353], ["Ga", 0.6667, 0.8333, 0.2353], ["Ga", 0.5, 0.0, 0.2353], ["Ga", 0.6667, 0.3333, 0.2353], ["Ga", 0.8333, 0.6667, 0.2353], ["Ga", 0.8333, 0.1667, 0.2353], ["N", 0.1667, 0.6667, 0.2498], ["N", 0.3333, 1.0, 0.2498], ["N", 0.1667, 0.1667, 0.2498], ["N", 0.3333, 0.5, 0.2498], ["N", 0.5, 0.8333, 0.2498], ["N", 0.5, 0.3333, 0.2498], ["N", 0.6667, 0.6667, 0.2498], ["N", 0.8333, 1.0, 0.2498], ["N", 0.6667, 0.1667, 0.2498], ["N", 0.8333, 0.5, 0.2498], ["N", 0.0, 0.8333, 0.2498], ["N", 1.0, 0.3333, 0.2498], ["H", 0.3333, 1.0, 0.2729], ["H", 0.1667, 0.1667, 0.2729], ["H", 0.3333, 0.5, 0.2729], ["H", 0.5, 0.8333, 0.2729], ["H", 0.6667, 0.6667, 0.2729], ["H", 0.6667, 0.1667, 0.2729], ["H", 0.8333, 0.5, 0.2729], ["H", 0.0, 0.8333, 0.2729], ["H", 1.0, 0.3333, 0.2729], ["O", 0.8583, 0.0015, 0.844], ["O", 0.5133, 0.4743, 0.9591], ["O", 0.182, 0.5432, 0.8997], ["O", 0.8655, 0.0072, 0.727], ["Zr", 0.7166, 0.4033, 0.7628], ["O", 0.9804, 0.1546, 0.7844], ["O", 0.5173, 0.6882, 0.9082], ["Zr", 0.4959, 0.671, 0.7113], ["O", 0.2626, 0.3144, 0.8041], ["O", 0.4929, 0.8373, 0.7288], ["Zr", 0.3322, 0.9922, 0.927], ["O", 0.4858, 0.979, 0.6735], ["O", 0.3349, 0.2878, 0.904], ["O", 0.8544, 0.708, 0.6765], ["O", 0.6754, 0.107, 0.8424], ["O", 0.4008, 0.0215, 0.7313], ["O", 0.4158, 0.0386, 0.8422], ["Zr", 0.1596, 0.5101, 0.706], ["O", 0.3465, 0.1548, 0.9568], ["O", 0.0005, 0.6843, 0.9089], ["O", 0.6261, 0.2828, 0.8038], ["Zr", 0.8442, 0.6818, 0.8022], ["O", 0.9769, 0.8405, 0.7272], ["O", 0.1344, 0.1902, 0.7344], ["O", 0.8085, 0.1439, 0.9611], ["O", 0.6805, 0.7138, 0.7277], ["O", 0.3501, 0.188, 0.6774], ["O", 0.0963, 0.7889, 0.813], ["O", 0.3432, 0.8233, 0.9086], ["O", 0.2053, 0.0326, 0.7768], ["Zr", 0.7159, 0.1837, 0.9298], ["O", 0.9099, 0.5389, 0.792], ["O", 0.1667, 0.6819, 0.7244], ["O", 0.4666, 0.3096, 0.8504], ["O", 0.143, 0.3327, 0.6779], ["Ta", 0.9906, 0.183, 0.7035], ["O", 0.4958, 0.9937, 0.9581], ["O", 0.6586, 0.3045, 0.9569], ["O", 0.5001, 0.5006, 0.6794], ["Zr", 0.9897, 0.6718, 0.706], ["Zr", 0.5062, 0.9208, 0.8273], ["O", 0.0069, 0.5418, 0.856], ["Zr", 0.0899, 0.5947, 0.8146], ["O", 0.5362, 0.3485, 0.7355], ["O", 0.0384, 0.0064, 0.9593], ["O", 0.7956, 0.7537, 0.9004], ["O", 0.8908, 0.8705, 0.7881], ["O", 0.398, 0.9429, 0.7903], ["Ta", 0.841, 0.1125, 0.8156], ["O", 0.9488, 0.2918, 0.8319], ["O", 0.6782, 0.5476, 0.7821], ["O", 0.1719, 0.9977, 0.9088], ["Zr", 0.1381, 0.176, 0.9234], ["O", 0.6626, 0.4894, 0.9093], ["O", 0.8325, 0.7048, 0.9587], ["O", 0.1956, 0.0732, 0.8378], ["O", 0.9783, 0.0132, 0.6771], ["Zr", 0.5495, 0.0194, 0.7559], ["O", 0.5642, 0.8115, 0.8555], ["Zr", 0.1776, 0.3475, 0.7698], ["O", 0.6612, 0.9856, 0.9094], ["O", 0.1691, 0.833, 0.9562], ["Zr", 0.2754, 0.2825, 0.8496], ["O", 0.0177, 0.529, 0.6771], ["O", 0.0088, 0.5072, 0.9601], ["O", 0.3049, 0.7376, 0.8372], ["Zr", 0.0239, 0.0034, 0.7595], ["Ta", 0.2469, 0.9728, 0.8124], ["O", 0.6576, 0.3491, 0.6758], ["Zr", 0.0285, 0.3731, 0.8748], ["O", 0.8527, 0.175, 0.6775], ["Ta", 0.5057, 0.3391, 0.695], ["Zr", 0.1407, 0.6424, 0.9331], ["Zr", 0.3629, 0.6569, 0.8721], ["Zr", 0.7585, 0.9083, 0.8831], ["O", 0.6948, 0.2107, 0.7515], ["O", 0.6362, 0.7934, 0.9613], ["O", 0.3399, 0.6627, 0.679], ["Zr", 0.9814, 0.8545, 0.9274], ["O", 0.0184, 0.3385, 0.7285], ["O", 0.7345, 0.3655, 0.8663], ["O", 0.5126, 0.1537, 0.9086], ["O", 0.1518, 0.4969, 0.7868], ["O", 0.1054, 0.2429, 0.8804], ["Ta", 0.8249, 0.8417, 0.7023], ["Zr", 0.6496, 0.6422, 0.9341], ["O", 0.2888, 0.4783, 0.8531], ["O", 0.321, 0.5142, 0.732], ["Zr", 0.5007, 0.8289, 0.9369], ["O", 0.8839, 0.3051, 0.9052], ["O", 0.6661, 0.8149, 0.6768], ["Zr", 0.8381, 0.5661, 0.879], ["O", 0.6626, 0.9846, 0.7933], ["O", 0.9357, 0.0079, 0.9081], ["O", 0.8086, 0.6615, 0.846], ["Ta", 0.5857, 0.2363, 0.843], ["O", 0.3229, 0.6815, 0.9595], ["Zr", 0.3416, 0.8723, 0.7024], ["O", 0.8492, 0.5263, 0.7302], ["O", 0.1586, 0.3037, 0.956], ["O", 0.167, 0.834, 0.677], ["Zr", 0.4995, 0.3176, 0.9282]]}, "definitions": "The barrier for holes is the channel's valence edge less the insulator's, and that for electrons is the insulator's conduction edge less the channel's. By our own rule, the glass's valence edge passes over one filled level for every 20 anions, which in oxides usually puts it 0.2 to 0.7 eV under the highest, and with nitrogen can put it further. Its conduction edge passes over up to as many empty levels that are spread over fewer than ten atoms.", "run_times": ["r²SCAN and HSE06 on the channel's crystal (4 atoms): 11 s on 16 vCPUs (Intel Xeon).", "melt, quench and vibrations of the glass with PET-MAD, 6 runs (93 atoms): 1,764 to 1,951 s each on 4 vCPUs (AMD EPYC).", "r²SCAN relaxation of the glass in the DFT code, 6 runs (93 atoms): 109 to 373 s each on 16 vCPUs (AMD EPYC, Intel Xeon).", "levels of the glass in the DFT code, once with HSE06 and twice with dielectric-dependent PBE0, 6 runs (93 atoms): 173 to 375 s each on 16 vCPUs (AMD EPYC).", "melt and quench of the insulator on the channel with PET-MAD, 10 runs (270 atoms): 795 to 1,571 s each on 16 vCPUs (AMD EPYC, Intel Xeon).", "r²SCAN relaxation of the stack in the DFT code, 10 runs (360 atoms): 371 to 1,158 s each on 16 vCPUs (AMD EPYC, Intel Xeon)."]}